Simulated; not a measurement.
{"formula": "HfO2", "space_group": "Pbca", "property": "point defect", "of": {"defect": "Nb on Hf's site"}, "method": {"name": "r²SCAN supercell at one k-point, searched from several starting structures in PBEsol, relaxed in VASP, given its energies by single points in our DFT code, corrected for its size, and set against HSE06's band edges, with VASP's changes of energy in a larger supercell of 192 atoms", "program": "VASP 6.6.1 for the supercells' structures, with our DFT code for their energies, our DFT code for the band edges and the permittivity, and pydefect 0.10.1 for the correction", "known_error": "Twenty donors' levels were 0.15 eV from measured ones on average, but the seven deeper than 0.1 eV were 0.4 off and the worst 1.4; formation energies were 0.5 eV off for Schottky and Frenkel pairs, nearly all in halides, and a like calculation of neutral oxygen vacancies was 0.8 eV off; those tests had no larger supercell. All those tests but the oxygen vacancies' had VASP's energies for the supercells, and not our DFT code's. The cells weren't relaxed again in our DFT code, which would usually change the energies only slightly. A capture's relaxation and emission peak are more sensitive to that."}, "notes": ["Charges from +1 to −1 were calculated, in a supercell of 96 atoms whose images lie 10.5 Å apart. There, at one mean-value k-point, away from Γ, VASP relaxed 20 defect structures with PBEsol, and then, with r²SCAN, the best at each charge that the defect held. A relaxation stops, often at its first step in the second functional, once it is predicted to gain under 4 meV more in the first or 8 meV in the second, and that gain is counted. One that runs out of steps may have up to 50 meV left. The size correction (after Kumagai and Oba) uses a static permittivity of 19 to 23 by axis.", "Where Nb has a partly filled d or f shell, its levels are less sure, since r²SCAN misplaces such a shell.", "Each charge's spin was chosen in PBEsol, at a k-point that splits degenerate levels, so a higher one may be the true one. Only the nearest neighbours are listed, so longer bonds may be left out. HSE06 often makes so wide a gap too narrow, by a few tenths of an eV or, in the widest, by over 2 eV, so levels may lie further from one edge or both than is given, and one just inside the true gap may be missed. The edges' error also passes into the formation energies of charged states, and of those with a shallow or localised carrier.", "The remaining notes are on the crystal's structure and ground state.", "The measured crystal that matches it was made under high pressure, and may be only metastable at normal pressure.", "A real form can lie above another if it is made at high pressure or temperature. DFT can also misrank two forms, as r²SCAN puts rutile above anatase, and hcp Co above bcc.", "The gap in r²SCAN is typically 20 to 30% too narrow, by our tests."], "values": {"host_band_gap_eV": 5.97, "stable_charges": [1, 0, -1], "transition_levels": [{"charges": "+1/0", "above_valence_band_eV": 4.01, "below_conduction_band_eV": 1.96}, {"charges": "0/-1", "above_valence_band_eV": 4.52, "below_conduction_band_eV": 1.45}], "formation_energy_with_fermi_level_at_valence_band_top_eV": {"+1": -3.45, "0": 0.56, "-1": 5.08}, "formation_energy_with_fermi_level_in_mid_gap_eV": -0.47, "growth_for_these_energies": {"favours_the_defect": "most", "chemical_potentials_from_elements_at_0_K_eV": {"Nb": -1.34, "Hf": -4.32}, "in_equilibrium_with": ["solid NbO₂ from the Materials Project"]}, "unpaired_electrons": {"+1": 0, "0": 1, "-1": 2}, "capture_of_a_carrier": {"charge_before": 0, "captures": "hole", "zero_phonon_line_eV": 4.01, "relaxation_energy_eV": 0.87, "mean_phonon_energy_meV": 74, "huang_rhys_factor": 11.7, "classical_barrier_to_nonradiative_capture_eV": 2.85, "emission_peak_if_radiative_eV": 3.15, "emission_width_at_300_K_eV": 0.63}}, "structure": {"cell": {"a": 5.063, "b": 10.012, "c": 5.23}, "sites": [["Hf", "8c", 0.2453, 0.1155, 0.0351], ["O", "8c", 0.0023, 0.0229, 0.7385], ["O", "8c", 0.1275, 0.7102, 0.3742]], "relaxed_in": "r²SCAN", "starting_structure": "a measured one from the Crystallography Open Database"}, "ground_state": {"method": "r²SCAN", "program": "our DFT code", "energy_above_hull_meV_per_atom": 15, "magnetic_order": "none"}, "notes_on_the_results": {"notes": ["Aligned by the mean electrostatic potential, HSE06's valence-band top lies 0.72 eV below r²SCAN's, and its conduction-band bottom 0.46 eV above r²SCAN's, whose gap is 4.79 eV with the supercell's settings. These values leave out spin–orbit coupling, which hardly changes the ground state's gap. Unless it is said below, a deep level stays put while those edges move, so its depth changes by that edge's shift.", "The formation energies and levels are from single points in our DFT code with r²SCAN, at the same k-point, on the structures that VASP relaxed: the perfect cell's and the defect's at charges of +1, 0 and −1. The elements' energies are our DFT code's too, as the chemical potentials are. The structures, the spins, the orbitals that decide which states count, the changes in the larger supercell and the relaxation that follows a capture are VASP's. So are r²SCAN's own gap and band edges above, and the energy by which the perfect crystal traps a carrier, which therefore compares only roughly with the energies here.", "With r²SCAN, VASP also relaxed the states that are stable or nearly so in a larger supercell, of 192 atoms whose images lie 14.2 Å apart, and corrected them likewise. That changed their energies by 0.00 eV at +1, 0.00 eV at 0 and −0.01 eV at −1. The results include those changes, while the structures, the relaxation that follows a capture and any other state's energy are the first cell's. Counting from the valence-band top, the first cell alone gave (+1/0) at 4.02 eV; (0/−1) at 4.52 eV.", "At a charge of +1, it has 7 O at 1.94 to 2.19 Å, where Hf had 7 O at 2.04 to 2.21 Å. At a charge of 0, with one unpaired electron and 90% of the atoms' spin on one Nb, it has 7 O at 2.07 to 2.23 Å, where Hf had 7 O at 2.04 to 2.21 Å. At a charge of −1, with two unpaired electrons and 89% of the atoms' spin on one Nb, it has 7 O at 2.15 to 2.26 Å, where Hf had 7 O at 2.04 to 2.21 Å.", "At a charge of 0 the defect can capture a hole from the valence-band top, which frees 4.01 eV. The atoms then move, by 1.5 amu^½ Å in mass-weighted distance, and give 0.87 eV to phonons, so the emission peaks at 3.15 eV. Of that relaxation, 0.31 eV is the correction for the cell's size, mostly for the ions' polarisation beyond it. The motion and its forces are only those within the cell. By the forces that set off that motion, the phonons' mean energy is 74 meV, and so the Huang–Rhys factor is 12. That makes the band 0.60 eV wide at half its height in the cold, and 0.63 eV at 300 K. The two states' parabolas cross 2.8 eV up, which is the classical barrier to capture without light. Any error in HSE06's gap passes into these energies. Stiff modes rule the phonons' mean energy, so the Huang–Rhys factor is a lower bound. The hole is taken from its band's edge, though by this method it first traps itself in this crystal, by 0.63 eV, which would lower the zero-phonon line by as much. In our tests in GaN, this method's emission peaks were 0.15 to 0.9 eV too low.", "O₂ is taken as no richer than at 1000 K and 1 bar, and all else is at 0 K. With the Fermi level less than 3.45 eV above the valence-band top, or less than 0.89 eV below the conduction-band bottom, its energy is below zero, so it would form until it had pushed the Fermi level back.", "The remaining notes are on the crystal's structure and ground state.", "The crystal lies 15 meV per atom above another structure of this formula, a measured one (COD 1528988) in space group P2_1/c."]}, "run_times": {"this_property": ["Our DFT code, r²SCAN single point, 5 runs: from 27 s (24 atoms, 48 k-points) to 3.2 min (96 atoms, 1 k-point, charged cell) on 4 vCPUs, summing to 9.2 min.", "Our DFT code, HSE06 single point with band energies (24 atoms, 18 k-points, bands at 8 k-points): 4.3 min on 16 vCPUs (Intel Xeon).", "Our DFT code, r²SCAN single point with band energies (24 atoms, 64 k-points, bands at 4 k-points): 20 s on 4 vCPUs (AMD EPYC).", "Our DFT code, r²SCAN DFPT Γ-point phonons, permittivity and Born charges with their ground state (24 atoms, 48 k-points, further k-points of its own for the field's response): 2.5 min on 4 vCPUs (AMD EPYC 9R05).", "pydefect, finite-size charge corrections, 24 runs: 2 to 3 s each on 4 vCPUs, summing to 62 s.", "Its runs, timed or not, include those on the perfect crystal, and any on an element, but not those behind its hull of competing phases."]}}